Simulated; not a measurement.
{"material": "Pb(111) on Al-ended Nb₂AlC(0001) (211 MAX structure)", "family": "metal films on conducting carbides and nitrides", "design": {"metal": "Pb(111)", "substrate": "Nb2AlC(0001):Al"}, "interface": "Pb(111) on Al-ended Nb₂AlC(0001) (211 MAX structure)", "metal_structure": "fcc", "model": "A clean film on a clean face, at 0 K. It is strained to a common cell with at least six of its atoms to a layer, and never to a smaller one or a multiple of that, even where the two lattices match, so it usually meets the face at many different sites. The work of adhesion is the work to part them, or twice the metal's surface energy if that is less. The contact angle follows from it by the Young–Dupré equation.", "method": "r²SCAN+rVV10 with PAW at 450 eV, in the DFT code. The learned potential PET-MAD searched for the face's reconstruction and the film's placing, and DFT relaxed the lowest that it found, with the ceramic's lower half held and the film's outer layers rigid. There is no dipole correction. Each material's crystal and surface energy, and an insulator's band edges, were calculated once beforehand, and aren't among this design's timed runs.", "check_against_measurements": {"summary": "The work of adhesion was compared with published wetting, mostly read at second hand (Samsonov 1980, Xiao 1996, Nicholas 1998, Frage 2002, and others). Nearly all is of liquid drops, whose works were divided by 0.78, the median ratio of the liquids' measured tensions to the calculated surface energies. Only six pairs on these crystals were scored, too few for a verdict. Changes between Ag, Cu, Co and Ni on TiN were 0.89 J/m² off, against 1.68 for predicting none. The one change of substrate was 2.7 J/m² off, against a single doubtful angle for Co on ZrN, so the least change is supported only for a change of metal. On TiN and TiC, Ag, Cu, Co and Sn came out 0.5 to 1.2 J/m² too high. Pairs that reacted in the laboratory or were disputed were left out, though some are allowed here, such as Co on TiC. The angle was not scored, and the height is unchecked. Those six are all on the rock salt structure. Two that were found later, Cu on Mo₂C and Ag on Ti₂SnC, were missed by 0.1 and 0.2 J/m². The second was calculated to wet fully, so its value is just twice silver's surface energy. The other structures are unchecked, as are films of Sb, Bi and compounds.", "properties": {"work of adhesion": {"bar": "missed, with an error in a change of 1.30 J/m² where at most 0.45 was allowed, on 4 independent changes where 8 were needed", "least_change_taken_as_resolved": "1.5 J/m²"}}}, "warnings": ["This face's ending names its highest atoms, or an ionic crystal's highest cation, which needn't make up its whole outer plane."], "caution": "Some of these results are doubtful; see the notes after them.", "work_of_adhesion_J_per_m2": 0.93, "work_to_part_J_per_m2": 1.6, "work_to_part_before_sides_relax_J_per_m2": 1.75, "work_to_part_by_PET_MAD_J_per_m2": 1.17, "given_back_as_sides_relax_J_per_m2": {"film": 0.14, "ceramic": 0.01}, "contact_angle_degrees": 0, "metal_surface_energy_J_per_m2": 0.47, "ceramic_surface_energy_mean_of_both_faces_J_per_m2": 2.66, "first_layer_above_highest_ceramic_atom_angstrom": 2.54, "first_layer_to_nearest_ceramic_atom": {"Pb–Nb": {"least_angstrom": 4.65, "mean_angstrom": 4.93, "film_atoms": 7, "film_atoms_near_the_least": 3, "near_means_within_angstrom": 0.35}, "Pb–C": {"least_angstrom": 6.03, "mean_angstrom": 6.15, "film_atoms": 7, "film_atoms_near_the_least": 6, "near_means_within_angstrom": 0.35}, "Pb–Al": {"least_angstrom": 2.93, "mean_angstrom": 3.0, "film_atoms": 7, "film_atoms_near_the_least": 7, "near_means_within_angstrom": 0.35}}, "in_the_top_angstrom_of_a_cell_of_the_bare_face": "1 Al", "area_angstrom2": 74.9, "film_principal_strains": [0.0031, 0.0031], "angle_as_laid_between_film_shortest_in_plane_bond_and_face_shortest_repeat_degrees": 19.1, "k_mesh": [3, 3, 1], "crystals": ["Nb₂AlC is indexed in P63/mmc, with a = 3.099 Å, c = 13.924 Å, as DFT relaxed it. It started from the Materials Project's entry mp-996162, which PET-MAD relaxed first."], "structure_relaxed_by_PET_MAD": {"cell_angstrom": [[9.297, 0.0, 0.0], [-4.648, 8.051, 0.0], [0.0, 0.0, 34.08]], "elements": ["Nb", "Nb", "Nb", "Nb", "Nb", "Nb", "Nb", "Nb", "Nb", "C", "C", "C", "C", "C", "C", "C", "C", "C", "Nb", "Nb", "Nb", "Nb", "Nb", "Nb", "Nb", "Nb", "Nb", "Al", "Al", "Al", "Al", "Al", "Al", "Al", "Al", "Al", "Nb", "Nb", "Nb", "Nb", "Nb", "Nb", "Nb", "Nb", "Nb", "C", "C", "C", "C", "C", "C", "C", "C", "C", "Nb", "Nb", "Nb", "Nb", "Nb", "Nb", "Nb", "Nb", "Nb", "Al", "Al", "Al", "Al", "Al", "Al", "Al", "Al", "Al", "Pb", "Pb", "Pb", "Pb", "Pb", "Pb", "Pb", "Pb", "Pb", "Pb", "Pb", "Pb", "Pb", "Pb", "Pb", "Pb", "Pb", "Pb", "Pb", "Pb", "Pb", "Pb", "Pb", "Pb", "Pb", "Pb", "Pb", "Pb"], "positions_angstrom": [[0.001, 1.791, 5.5], [-1.548, 4.475, 5.5], [-3.098, 7.158, 5.5], [3.1, 1.791, 5.5], [1.551, 4.475, 5.5], [0.001, 7.158, 5.5], [6.199, 1.791, 5.5], [4.65, 4.475, 5.5], [3.1, 7.158, 5.5], [0.001, 0.002, 6.677], [-1.548, 2.686, 6.677], [-3.098, 5.369, 6.677], [3.1, 0.002, 6.677], [1.55, 2.686, 6.677], [0.001, 5.369, 6.677], [6.199, 0.002, 6.677], [4.649, 2.686, 6.677], [3.1, 5.369, 6.677], [1.55, 0.896, 7.939], [0.0, 3.58, 7.939], [-1.549, 6.264, 7.939], [4.649, 0.896, 7.939], [3.099, 3.58, 7.939], [1.55, 6.264, 7.939], [7.748, 0.896, 7.939], [6.198, 3.58, 7.939], [4.649, 6.264, 7.939], [0.0, 1.789, 10.19], [-1.55, 4.473, 10.19], [-3.099, 7.157, 10.19], [3.099, 1.789, 10.19], [1.55, 4.473, 10.19], [0.0, 7.157, 10.19], [6.198, 1.789, 10.19], [4.648, 4.473, 10.19], [3.099, 7.157, 10.19], [1.55, 0.898, 12.441], [0.0, 3.58, 12.441], [-1.548, 6.263, 12.441], [4.649, 0.896, 12.442], [3.098, 3.579, 12.441], [1.548, 6.264, 12.441], [7.747, 0.898, 12.441], [6.2, 3.578, 12.441], [4.649, 6.264, 12.44], [-4.648, 8.056, 13.687], [-1.548, 2.685, 13.692], [-3.096, 5.369, 13.686], [-1.546, 8.055, 13.689], [1.55, 2.687, 13.692], [0.0, 5.368, 13.691], [1.548, 8.055, 13.69], [4.649, 2.683, 13.689], [3.097, 5.369, 13.686], [0.004, 1.791, 14.925], [-1.547, 4.472, 14.923], [-3.096, 7.158, 14.927], [3.103, 1.791, 14.937], [1.551, 4.475, 14.924], [0.001, 7.157, 14.937], [6.201, 1.79, 14.938], [4.651, 4.475, 14.926], [3.102, 7.158, 14.927], [1.607, 0.857, 17.131], [0.004, 3.584, 17.132], [-1.562, 6.309, 17.123], [4.649, 0.893, 17.152], [3.158, 3.56, 17.124], [1.557, 6.323, 17.13], [7.713, 0.863, 17.125], [6.149, 3.561, 17.127], [4.65, 6.26, 17.089], [7.622, 7.972, 19.711], [4.678, 6.257, 19.979], [11.015, 4.545, 19.629], [4.656, 9.674, 19.62], [11.024, 7.952, 19.714], [2.986, 12.615, 19.632], [9.331, 10.908, 19.723], [9.993, 7.02, 22.811], [6.725, 5.87, 22.836], [12.681, 4.724, 22.83], [7.395, 9.36, 22.808], [4.058, 8.194, 22.827], [4.727, 11.629, 22.843], [10.726, 10.444, 22.802], [12.045, 6.674, 25.72], [8.725, 5.524, 25.72], [5.405, 4.374, 25.72], [9.389, 8.974, 25.72], [6.069, 7.824, 25.72], [6.733, 11.275, 25.72], [3.412, 10.125, 25.72], [8.061, 7.441, 28.58], [4.74, 6.291, 28.58], [10.717, 5.141, 28.58], [5.405, 9.741, 28.58], [11.381, 8.591, 28.58], [2.748, 12.042, 28.58], [8.725, 10.892, 28.58]]}, "structure_relaxed_by_DFT": {"cell_angstrom": [[9.297, 0.0, 0.0], [-4.648, 8.051, 0.0], [0.0, 0.0, 34.08]], "elements": ["Nb", "Nb", "Nb", "Nb", "Nb", "Nb", "Nb", "Nb", "Nb", "C", "C", "C", "C", "C", "C", "C", "C", "C", "Nb", "Nb", "Nb", "Nb", "Nb", "Nb", "Nb", "Nb", "Nb", "Al", "Al", "Al", "Al", "Al", "Al", "Al", "Al", "Al", "Nb", "Nb", "Nb", "Nb", "Nb", "Nb", "Nb", "Nb", "Nb", "C", "C", "C", "C", "C", "C", "C", "C", "C", "Nb", "Nb", "Nb", "Nb", "Nb", "Nb", "Nb", "Nb", "Nb", "Al", "Al", "Al", "Al", "Al", "Al", "Al", "Al", "Al", "Pb", "Pb", "Pb", "Pb", "Pb", "Pb", "Pb", "Pb", "Pb", "Pb", "Pb", "Pb", "Pb", "Pb", "Pb", "Pb", "Pb", "Pb", "Pb", "Pb", "Pb", "Pb", "Pb", "Pb", "Pb", "Pb", "Pb", "Pb"], "positions_angstrom": [[0.001, 1.791, 5.5], [-1.548, 4.475, 5.5], [-3.098, 7.158, 5.5], [3.1, 1.791, 5.5], [1.551, 4.475, 5.5], [0.001, 7.158, 5.5], [6.199, 1.791, 5.5], [4.65, 4.475, 5.5], [3.1, 7.158, 5.5], [0.001, 0.002, 6.677], [-1.548, 2.686, 6.677], [-3.098, 5.369, 6.677], [3.1, 0.002, 6.677], [1.55, 2.686, 6.677], [0.001, 5.369, 6.677], [6.199, 0.002, 6.677], [4.649, 2.686, 6.677], [3.1, 5.369, 6.677], [1.55, 0.896, 7.939], [0.0, 3.58, 7.939], [-1.549, 6.264, 7.939], [4.649, 0.896, 7.939], [3.099, 3.58, 7.939], [1.55, 6.264, 7.939], [7.748, 0.896, 7.939], [6.198, 3.58, 7.939], [4.649, 6.264, 7.939], [0.0, 1.789, 10.19], [-1.55, 4.473, 10.19], [-3.099, 7.157, 10.19], [3.099, 1.789, 10.19], [1.55, 4.473, 10.19], [0.0, 7.157, 10.19], [6.198, 1.789, 10.19], [4.648, 4.473, 10.19], [3.099, 7.157, 10.19], [1.547, 0.899, 12.436], [-0.0, 3.579, 12.443], [-1.548, 6.26, 12.434], [4.648, 0.895, 12.428], [3.095, 3.579, 12.435], [1.547, 6.259, 12.435], [7.749, 0.898, 12.435], [6.202, 3.579, 12.435], [4.648, 6.263, 12.437], [-4.65, 8.057, 13.675], [-1.546, 2.685, 13.685], [-3.094, 5.367, 13.674], [-1.551, 8.053, 13.668], [1.547, 2.687, 13.685], [-0.001, 5.364, 13.684], [1.549, 8.05, 13.668], [4.65, 2.685, 13.668], [3.096, 5.365, 13.674], [0.002, 1.787, 14.929], [-1.553, 4.474, 14.927], [-3.101, 7.159, 14.914], [3.104, 1.793, 14.914], [1.552, 4.477, 14.928], [-0.006, 7.161, 14.913], [6.198, 1.783, 14.914], [4.652, 4.475, 14.914], [3.099, 7.154, 14.913], [1.64, 0.853, 17.124], [0.001, 3.585, 17.154], [-1.556, 6.372, 17.125], [4.649, 0.892, 17.144], [3.202, 3.527, 17.128], [1.539, 6.36, 17.123], [7.652, 0.832, 17.126], [6.12, 3.524, 17.123], [4.649, 6.264, 17.108], [7.54, 8.029, 19.696], [4.655, 6.269, 20.038], [11.048, 4.519, 19.587], [4.594, 9.657, 19.579], [10.988, 7.877, 19.695], [2.972, 12.673, 19.587], [9.391, 10.937, 19.706], [10.072, 7.072, 22.81], [6.757, 5.927, 22.794], [12.72, 4.723, 22.79], [7.393, 9.329, 22.791], [4.044, 8.212, 22.795], [4.747, 11.657, 22.721], [10.698, 10.517, 22.791], [12.036, 6.659, 25.605], [8.716, 5.509, 25.605], [5.396, 4.359, 25.605], [9.38, 8.96, 25.605], [6.06, 7.81, 25.605], [6.724, 11.26, 25.605], [3.403, 10.11, 25.605], [8.052, 7.426, 28.465], [4.732, 6.276, 28.465], [10.708, 5.126, 28.465], [5.396, 9.727, 28.465], [11.372, 8.576, 28.465], [2.739, 12.027, 28.465], [8.716, 10.877, 28.465]]}, "work_of_adhesion_is_capped": "The calculated work to part is larger than the metal's own work of cohesion, so the work of adhesion is the latter. The work to part is the interface's, and a margin of under about 0.1 J/m² doesn't settle which would break first.", "notes_on_the_results": {"warnings": ["The first layer's atoms have moved sideways against one another by 0.7 Å in rms, so that layer has turned or rearranged under the rest of the film, and the results are for that structure. In PET-MAD this placing takes 1.17 J/m² to part, against a median of 1.14 for all 16."]}, "run_times": ["search of a film's placings with PET-MAD (100 atoms): 57 s on 16 vCPUs (AMD EPYC).", "r²SCAN+rVV10 relaxation of a slab, 5 runs (28 to 100 atoms): 27 to 119 s each on 16 vCPUs (AMD EPYC)."]}